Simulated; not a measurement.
{"formula": "CaZn2Sb2", "space_group": "P-3m1", "property": "point defect", "of": {"defect": "Sb vacancy"}, "method": {"name": "HSE06 supercell at one k-point, with the atoms held where r²SCAN+rVV10 left them after a search in PBEsol, and corrected for its size", "program": "VASP 6.6.1, with our DFT code for the band gap and the permittivities, and pydefect 0.10.1 for the correction", "known_error": "Seven anion vacancies' levels were 0.5 eV from measured ones on average."}, "notes": ["The remaining notes are on the crystal's structure and ground state.", "With spin–orbit coupling a gap in r²SCAN+rVV10 is usually too narrow, so it needn't be nearer the real one than the gap without."], "caution": "Some of these results are doubtful; see the notes after them.", "structure": {"cell": {"a": 4.42, "c": 7.413}, "sites": [["Ca", "1a", 0, 0, 0], ["Zn", "2d", "1/3", "2/3", 0.3684], ["Sb", "2d", "1/3", "2/3", 0.7422]], "relaxed_in": "r²SCAN+rVV10", "starting_structure": "a measured one from the Crystallography Open Database"}, "values": {"host_band_gap_eV": 0.5, "stable_charges": [1, -1, -2], "further_charges_may_be_stable": true, "transition_levels": [{"charges": "+1/-1", "above_valence_band_eV": 0.31, "below_conduction_band_eV": 0.2}, {"charges": "-1/-2", "above_valence_band_eV": 0.37, "below_conduction_band_eV": 0.13}]}, "ground_state": {"method": "r²SCAN+rVV10", "program": "our DFT code", "energy_above_hull_meV_per_atom": 0, "magnetic_order": "none"}, "notes_on_the_results": {"notes": ["Charges from +3 to −3 were calculated, in a supercell of 50 atoms whose images lie 10.7 Å apart. There, at one mean-value k-point, away from Γ, VASP relaxed 20 defect structures with PBEsol, and then, with r²SCAN+rVV10, the best at each charge that the defect held. A relaxation stops, often at its first step in the second functional, once it is predicted to gain under 4 meV more in the first or 8 meV in the second, and that gain is counted. One that runs out of steps may have up to 50 meV left. The size correction (after Kumagai and Oba) uses a static permittivity of 19 to 22 by axis, from our DFT code's perturbation theory with r²SCAN. That functional gives this crystal a direct gap of only 0.16 eV, so the permittivity is a rough one, from a coarse k-mesh that avoids the points of high symmetry.", "VASP then ran HSE06 on five of the defect's structures and on the perfect cell, with the atoms held. Those are the states that were stable in r²SCAN or might become so, and the hybrid hasn't tested any other charge. The valence-band top is the perfect cell's highest level, moved by r²SCAN's step from its k-point to the true top, and the gap of 0.5 eV is HSE06's by our DFT code. Spin–orbit coupling is left out, and may narrow that gap by up to a few tenths of an eV.", "As the Fermi level rises through the gap, the defect's charge goes from +1 to −1, then −2. (+1/−1) lies 0.31 eV above the valence-band top and 0.20 eV below the conduction-band bottom. It takes more than one electron at once, but there the charge 0 lies 0.06 eV higher, so near that a negative U isn't shown. (−1/−2) lies 0.37 eV above the valence-band top and 0.13 eV below the conduction-band bottom.", "Counting from the valence-band top, the study from r²SCAN+rVV10's energies, in the same gap, has (+1/−1) unsettled at 0.05 eV; (−1/−2) at 0.31 eV; (−2/−3) at 0.46 eV.", "At a charge of +1, one Zn atom nearby moves 1.1 Å towards the site, and then has 3 Zn at 2.62 to 2.65 Å and 3 Sb at 2.94 Å. At a charge of −1, one Zn atom nearby moves 2.6 Å, into the empty site, and then has 3 Zn at 2.41 to 2.55 Å and 3 Ca at 3.23 to 3.27 Å. At a charge of −2, with one unpaired electron and 47% of the atoms' spin on two Zn and two Sb, one Zn atom nearby moves 2.6 Å, into the empty site, and then has 3 Zn at 2.43 to 2.55 Å and 3 Ca at 3.08 to 3.13 Å.", "That near the conduction-band bottom, and at so high a charge, (−1/−2) may not lie in the gap at all, given the error of the correction for the cell's size. Not every starting structure settled in the search for a distortion that traps a hole at a charge of −1, so a lower state at a charge of 0 may have been missed.", "At a charge of −1 and −2 it has in effect become Zn on Sb's site beside a vacancy of Zn. No barrier to that change was calculated, so a plain vacancy may persist, with other levels. Only the nearest neighbours are listed, so longer bonds may be left out.", "The remaining notes are on the crystal's structure and ground state.", "In r²SCAN+rVV10, a gap as narrow as this crystal's is often half the real one, or less."]}, "run_times": {"this_property": ["Our DFT code, r²SCAN single point, 2 runs (5 atoms): 6 s (75 k-points) and 7 s (375 k-points) on 4 vCPUs (AMD EPYC).", "Our DFT code, r²SCAN single point with band energies, 3 runs (5 atoms, 240 k-points): from 7 s (bands at 3 k-points) to 18 s (bands at 139 k-points) on 4 vCPUs, summing to 33 s.", "Our DFT code, HSE06 single point (5 atoms, 144 k-points): 20 s on 16 vCPUs (AMD EPYC).", "Our DFT code, HSE06 single point with band energies (5 atoms, 144 k-points, bands at 4 k-points): 43 s on 16 vCPUs (AMD EPYC).", "Our DFT code, r²SCAN single point with band energies (5 atoms, 196 k-points, bands at 4 k-points): 7 s on 4 vCPUs (AMD EPYC).", "Our DFT code, r²SCAN DFPT permittivity and Born charges with their ground state (5 atoms, 75 k-points): 2.3 min on 4 vCPUs (AMD EPYC).", "Our DFT code, r²SCAN DFPT Γ-point phonons with their ground state (5 atoms, 75 k-points): 4.5 min on 4 vCPUs (AMD EPYC).", "pydefect, finite-size charge corrections, 26 runs: 2 to 3 s each on 4 vCPUs, summing to 58 s.", "Its runs, timed or not, include those on the perfect crystal, and the semilocal search for the defect's structures."]}}